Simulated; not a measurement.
{"formula": "Pu5Pb3", "space_group": "I4/mcm", "property": "magnetic ground state among collinear orders", "method": {"name": "r²SCAN", "program": "dft", "known_error": "On compounds of Ce, Yb and the actinides in our tests, it told rightly whether a magnet has a net moment or is an antiferromagnet in 29 of 41, and gave moments to 30 of 43 that have no magnetic order."}, "notes": ["The moments are spins alone, and a site's is that within a sphere whose radius is about 0.4 of its atom's shortest bond.", "A label such as Pu1 counts that element's sites, in the structure's order.", "The values with spin–orbit coupling rest on a further run, with no atom moved and the spins started along c. All the others leave it out. A small change in an actinide's spin doesn't show that the coupling matters little.", "The polarisation is averaged over about 0.1 eV.", "A partly filled 5f shell has several states in r²SCAN, and a calculation can end in one that is up to 0.1 eV per atom above the lowest, with another gap and another ranking of the magnetic orders. In our tests, r²SCAN's volumes for metals with moments on plutonium ran from 6% too small to 10% too large.", "The moments on plutonium are the spins alone, without the orbital moment, which opposes the spin and is usually as large or larger. The real moments on plutonium, and their order, may be quite different, and in many such metals they vanish. With five 5f electrons plutonium's real moment is about 1 μB at most, and with six it is zero, so a larger spin here doesn't mean a larger real moment.", "DFT can miss strong correlation in the 5f bands of plutonium, so the real states at the Fermi level may be quite different.", "r²SCAN can give a metal moments that are too large, or that the real one lacks, and can choose the wrong order."], "caution": "Some of these results are doubtful; see the notes after them.", "values": {"magnetic_order": "ferromagnetic", "kind_of_order_is_decided_in_this_method": true, "net_moment_μB_per_formula_unit": 29.23, "magnetisation_T": 1.45, "site_moments_μB": {"Pu1": 5.32, "Pu2": 5.35, "Pb1": -0.09, "Pb2": -0.22}, "spin_polarisation_at_fermi_level_percent": 97, "with_spin_orbit": {"sizes_of_spin_moments_μB": {"Pu": 5.15, "Pb": 0.16}, "net_spin_moment_μB_per_formula_unit": 28.48}, "without_it_on_the_same_k_points": {"sizes_of_spin_moments_μB": {"Pu": 5.34, "Pb": {"from": 0.11, "to": 0.22}}, "net_spin_moment_μB_per_formula_unit": 29.14}, "list_of_orders": [{"order": "parallel spins", "energy_meV_per_magnetic_atom": 0}, {"order": "spins opposed in none of the Pu1–Pu1 pairs at 3.02 Å, none of the Pu2–Pu2 pairs at 3.67 Å, none of the Pu1–Pu2 pairs at 3.88 Å and half of the Pu2–Pu2 pairs at 3.93 Å", "energy_meV_per_magnetic_atom": 12.9}, {"order": "spins opposed in none of the Pu1–Pu1 pairs at 3.02 Å, none of the Pu2–Pu2 pairs at 3.67 Å, none of the Pu1–Pu2 pairs at 3.88 Å and all of the Pu2–Pu2 pairs at 3.93 Å", "energy_meV_per_magnetic_atom": 39}, {"order": "spins opposed in all of the Pu1–Pu1 pairs at 3.02 Å, none of the Pu2–Pu2 pairs at 3.67 Å, half of the Pu1–Pu2 pairs at 3.88 Å and none of the Pu2–Pu2 pairs at 3.93 Å", "energy_meV_per_magnetic_atom": 160}]}, "structure": {"cell": {"a": 12.489, "c": 6.036}, "sites": [["Pu", "4b", 0, 0.5, 0.25], ["Pu", "16k", 0.0833, 0.2261, 0], ["Pb", "4a", 0, 0, 0.25], ["Pb", "8h", 0.1619, 0.6619, 0]], "relaxed_in": "r²SCAN", "starting_structure": "a calculated one from the Materials Project"}, "ground_state": {"method": "r²SCAN", "program": "dft", "energy_above_hull_meV_per_atom": 25}, "notes_on_the_results": {"notes": ["By their coarse meshes of k-points, the list's energies can be several meV off.", "Learned potentials relaxed some other structures of this formula and put them higher, and DFT didn't calculate them, so one may still be lower.", "This is the lowest state found from 14 collinear starts. The list's distances and energies, per Pu, are from rougher runs with fewer k-points, on the structure relaxed from parallel spins. With the two compared states relaxed and with the full k-points, the best other state lies 9.1 meV per Pu higher. The list leaves out further states, from +99 up.", "Spin–orbit coupling takes the ground state's density of states at the Fermi level from 1.11 to 1.48 per eV per atom. So large a change may come from a sharp peak, and is then unreliable."]}}